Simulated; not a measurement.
{"formula": "Hf2ZrPd4As4", "space_group": "Pm", "property": "orbital make-up of the electronic states", "method": {"name": "r²SCAN, with Löwdin's projections of the states", "program": "our DFT code", "known_error": "In our tests on 61 crystals, our DFT code and VASP agreed within 0.05 eV on a centre and 1 point on a share nine times in ten, but another choice of orbitals often changes a share by 10 to 60% of itself, and typically moves a centre by 0.1 eV, or by 0.3 for an early metal's d and 0.7 for a metal's p."}, "notes": ["Our DFT code projects the states on free atoms' orbitals, made orthogonal by Löwdin's method, and our own script averages over energy, so counts and shares are approximate.", "A shell's centre is the mean energy of the middle 80% of its filled states, over all its element's atoms, and its marks are the means around their 10% and 90% points. Its count includes its share of the bonds, so a formally empty shell has one too.", "Energies are from the Fermi level, and states are counted down to −12 eV, or −17 for Hf 5d, Zr 4d, As 4s and As 4p. A shell may have gaps between its marks, so its centre is a mean and needn't be a level. Weight in a distant band can pull a mark far out, and the centre too.", "Densities of states are of both spins, and are converged to about 5%, except beside narrow peaks and in dips. Those at the Fermi level are averaged over about 0.1 eV, so beside a steep edge they take in its tail.", "The rest of the states lies in shells that aren't named, such as most elements' outer s, or in no orbital, as between the atoms. Most metals' empty p shells aren't projected on, so their neighbours' counts and shares take in part of that weight.", "These states are calculated without spin–orbit coupling, which would split Hf 5d."], "structure": {"cell": {"a": 6.617, "b": 3.906, "c": 7.689, "beta": 90.35}, "sites": [["Hf", "1a", 0, 0, 0], ["Hf", "1b", 0.0798, 0.5, 0.3776], ["Zr", "1a", 0.5052, 0, 0.8672], ["Pd", "1a", 0.3957, 0, 0.2493], ["Pd", "1a", 0.9136, 0, 0.6247], ["Pd", "1b", 0.1789, 0.5, 0.7475], ["Pd", "1b", 0.6946, 0.5, 0.1277], ["As", "1a", 0.3177, 0, 0.5618], ["As", "1a", 0.7983, 0, 0.3139], ["As", "1b", 0.2869, 0.5, 0.062], ["As", "1b", 0.7794, 0.5, 0.8049]], "relaxed_in": "r²SCAN", "starting_structure": "a calculated one from the Open Quantum Materials Database"}, "values": {"filled_shells": {"Hf 5d": {"electrons_per_atom": 3.0, "centre_eV": -3.23, "lower_mark_eV": null, "upper_mark_eV": -0.8}, "Zr 4d": {"electrons_per_atom": 3.1, "centre_eV": -2.97, "lower_mark_eV": -7.7, "upper_mark_eV": -0.8}, "Pd 4d": {"electrons_per_atom": 9.2, "centre_eV": -3.74, "lower_mark_eV": -5.6, "upper_mark_eV": -1.7}, "As 4s": {"electrons_per_atom": 1.5, "centre_eV": -12.06, "lower_mark_eV": -13.0, "upper_mark_eV": -7.1}, "As 4p": {"electrons_per_atom": 3.7, "centre_eV": -4.16, "lower_mark_eV": -6.4, "upper_mark_eV": -1.2}}, "states_at_the_fermi_level_per_eV_per_atom": 0.091, "mean_states_per_eV_per_atom_in_ranges_from_the_fermi_level": {"−1.5 to 0 eV": 0.46, "−0.3 to 0 eV": 0.11, "0 to 0.3 eV": 0.14, "0 to 1.5 eV": 0.46}, "shares_at_the_fermi_level_percent": {"Hf 5d": 27, "As 4p": 23, "Pd 4d": 23, "Zr 4d": 20, "As 4s": 1, "the rest": 5}, "states_at_the_fermi_level_per_eV_per_atom_of_its_element": {"Hf 5d": 0.13, "Zr 4d": 0.2, "Pd 4d": 0.057, "As 4s": 0.004, "As 4p": 0.058}}, "ground_state": {"method": "r²SCAN", "program": "our DFT code", "energy_above_hull_meV_per_atom": 0, "magnetic_order": "none"}, "notes_on_the_results": {"notes": ["Part of Hf 5d lies far down, among the s bands, which pull its lower mark down to −8.4 eV, so that isn't given as a value.", "Within 1.5 eV of the Fermi level the density of states, per eV and atom and averaged over about 0.1 eV, is highest (0.81) at the upper end of that range. Within 1.5 eV of the Fermi level it is lowest (0.082) at −0.05 eV."]}, "run_times": {"this_property": ["Our DFT code, r²SCAN single point with density of states (11 atoms, 270 k-points, 1,530-point k-mesh for the density of states): 90 s on 16 vCPUs (AMD EPYC)."]}}